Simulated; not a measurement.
{"formula": "C7H2BrCl2N", "space_group": "P2_1/c", "property": "electric field gradients and quadrupole couplings", "method": {"name": "r²SCAN+rVV10", "program": "dft", "known_error": "In our tests on 74 crystals, 83 quadrupole couplings of various elements lay typically 10% from the measured ones, and within 25% four times in five, though small ones can be far off."}, "notes": ["The gradients are for atoms at rest. Vzz is the tensor's principal value of largest size. A coupling is the size of eQVzz/h, for the isotope's tabulated quadrupole moment Q (Stone, IAEA, INDC(NDS)-0833, 2021). A site's number counts its element's sites in the structure's order.", "Our tests had no ²H, and no ¹⁴N in a molecule. Where water or a CH₃, NH₃ or NH₄ group turns, a measured coupling is an average, and can be far smaller.", "The remaining notes are on the crystal's structure and ground state.", "In a crystal of molecules, the gap in r²SCAN+rVV10 was typically 35 to 45% narrower than by G₀W₀ in our tests."], "caution": "Some of these results are doubtful; see the notes after them.", "structure": {"cell": {"a": 3.831, "b": 11.681, "c": 17.651, "beta": 96.34}, "sites": [["C", "4e", 0.0333, 0.2189, 0.4514], ["C", "4e", 0.0644, 0.1681, 0.3813], ["C", "4e", 0.0619, 0.7273, 0.1843], ["C", "4e", 0.1219, 0.6742, 0.5427], ["C", "4e", 0.224, 0.665, 0.681], ["C", "4e", 0.248, 0.6174, 0.6087], ["C", "4e", 0.3626, 0.6074, 0.7483], ["H", "4e", 0.1398, 0.6353, 0.4878], ["H", "4e", 0.1888, 0.0855, 0.3767], ["N", "4e", 0.4824, 0.5604, 0.8027], ["Br", "4e", 0.2178, 0.1458, 0.5421], ["Cl", "4e", 0.0079, 0.6706, 0.2717], ["Cl", "4e", 0.4287, 0.0169, 0.1027]], "relaxed_in": "r²SCAN+rVV10", "starting_structure": "a measured one from the Crystallography Open Database"}, "values": {"sites": {"C1": {"Vzz_1e21_V_per_m2": -3.25, "asymmetry": 0.03}, "C2": {"Vzz_1e21_V_per_m2": 2.26, "asymmetry": 0.51}, "C3": {"Vzz_1e21_V_per_m2": -3.11, "asymmetry": 0.37}, "C4": {"Vzz_1e21_V_per_m2": 1.97, "asymmetry": 0.34}, "C5": {"Vzz_1e21_V_per_m2": -0.97, "asymmetry": 0.85}, "C6": {"Vzz_1e21_V_per_m2": -3.22, "asymmetry": 0.59}, "C7": {"Vzz_1e21_V_per_m2": -3.23, "asymmetry": 0.02}, "H1": {"Vzz_1e21_V_per_m2": 2.9, "asymmetry": 0.08, "isotope": "2H", "quadrupole_coupling_size_MHz": 0.201, "highest_NQR_line_MHz": 0.154}, "H2": {"Vzz_1e21_V_per_m2": 2.76, "asymmetry": 0.08, "isotope": "2H", "quadrupole_coupling_size_MHz": 0.191, "highest_NQR_line_MHz": 0.147}, "N": {"Vzz_1e21_V_per_m2": -8.08, "asymmetry": 0.13, "isotope": "14N", "quadrupole_coupling_size_MHz": 3.99, "highest_NQR_line_MHz": 3.12}, "Br": {"Vzz_1e21_V_per_m2": 79.1, "asymmetry": 0.14, "isotope": "79Br", "quadrupole_coupling_size_MHz": 591, "highest_NQR_line_MHz": 296}, "Cl1": {"Vzz_1e21_V_per_m2": 37.0, "asymmetry": 0.18, "Vzz_axis": "towards a neighbouring C", "isotope": "35Cl", "quadrupole_coupling_size_MHz": 73.0, "highest_NQR_line_MHz": 36.7}, "Cl2": {"Vzz_1e21_V_per_m2": 36.2, "asymmetry": 0.17, "Vzz_axis": "towards a neighbouring C", "isotope": "35Cl", "quadrupole_coupling_size_MHz": 71.5, "highest_NQR_line_MHz": 35.9}}}, "ground_state": {"method": "r²SCAN+rVV10", "program": "dft", "energy_above_hull_meV_per_atom": 290, "magnetic_order": "none"}, "notes_on_the_results": {"notes": ["By Löwdin's projections, Cl1's p orbital along the axis of Vzz holds 1.25 electrons, and the two across it 1.92 each on average; Cl2's p orbital along the axis of Vzz holds 1.26 electrons, and the two across it 1.93 each on average. These counts move charge from anions to cations, so they compare only between sites with like neighbours, and to about 0.03 electron. In our tests such counts followed large changes of a gradient, but not always those of about 10%.", "Where the asymmetry is near 1, Vzz's sign and axis say little."]}, "run_times": {"this_property": ["r²SCAN+rVV10 single point with electric field gradients (52 atoms, 60 k-points): 17 s on 16 vCPUs (AMD EPYC).", "r²SCAN+rVV10 single point (52 atoms, 60 k-points): 31 s on 16 vCPUs (AMD EPYC).", "Together these used 13 vCPU-minutes."]}}